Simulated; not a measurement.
{"formula": "BaSrAu10", "space_group": "Pmmm", "property": "Bader charges", "method": {"name": "r²SCAN, with Bader's analysis of the density", "program": "our DFT code", "known_error": "In our tests on over 100 crystals, our DFT code's and VASP's mean charges of an element differed by 0.01 e in the median, and by about 0.3 e at most, in perchlorates, where our DFT code's match a calculation with all the electrons."}, "notes": ["Sites are numbered by element in the order of the structure's list, and are given only where an element's atoms differ by 0.05 e or more.", "A Bader charge is not an oxidation state: in a salt it's usually smaller, and in an alloy it also counts how the atoms share the space.", "Our own script averages the atoms' charges, and gives any maximum of the density on a bond between two like atoms of a non-metal or metalloid to those atoms.", "Electrons between the atoms, as in an electride, count as an atom's unless the density has a maximum there.", "The values leave out spin–orbit coupling."], "values": {"mean_charges_e": {"Ba": 1.41, "Sr": 1.52, "Au": -0.29}, "charges_of_unlike_sites_e": {"Au1": -0.26, "Au2": -0.28, "Au3": -0.32, "Au4": -0.32, "Au5": -0.27}, "mean_basin_volumes_Å3": {"Ba": 25.0, "Sr": 19.1, "Au": 21.7}}, "structure": {"cell": {"a": 4.582, "b": 5.742, "c": 9.927}, "sites": [["Ba", "1a", 0, 0, 0], ["Sr", "1g", 0, 0.5, 0.5], ["Au", "1d", 0.5, 0, 0.5], ["Au", "1f", 0.5, 0.5, 0], ["Au", "2q", 0, 0, 0.3381], ["Au", "2r", 0, 0.5, 0.1725], ["Au", "4v", 0.5, 0.2511, 0.2528]], "relaxed_in": "r²SCAN", "starting_structure": "a calculated one from the Alexandria database"}, "ground_state": {"method": "r²SCAN", "program": "our DFT code", "energy_above_hull_meV_per_atom": 0, "magnetic_order": "none"}, "run_times": {"this_property": ["Our DFT code, r²SCAN single point with Bader charges (12 atoms, 336 k-points): 16 s on 16 vCPUs (AMD EPYC)."]}}